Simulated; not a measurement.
{"formula": "Sr2Ag4ZnSn3", "space_group": "P-4m2", "property": "electric field gradients and quadrupole couplings", "method": {"name": "r²SCAN", "program": "dft", "known_error": "In our tests on 74 crystals, 83 quadrupole couplings of various elements lay typically 10% from the measured ones, and within 25% four times in five, though small ones can be far off."}, "notes": ["The gradients are for atoms at rest. Vzz is the tensor's principal value of largest size. A coupling is the size of eQVzz/h, for the isotope's tabulated quadrupole moment Q (Stone, IAEA, INDC(NDS)-0833, 2021). A site's number counts its element's sites in the structure's order.", "Spin–orbit coupling is left out, which can move the gradients at and beside Sn. In our tests it moved some heavy elements' by next to nothing, and Bi's in Bi₂Se₃ by over half."], "values": {"sites": {"Sr": {"Vzz_1e21_V_per_m2": 2.04, "asymmetry": 0.01, "isotope": "87Sr", "quadrupole_coupling_size_MHz": 15.1, "highest_NQR_line_MHz": 2.51}, "Ag1": {"Vzz_1e21_V_per_m2": -1.32, "asymmetry": 0.0}, "Ag2": {"Vzz_1e21_V_per_m2": -0.62, "asymmetry": 0.0}, "Ag3": {"Vzz_1e21_V_per_m2": 6.24, "asymmetry": 0.13}, "Zn": {"Vzz_1e21_V_per_m2": 1.79, "asymmetry": 0.0, "Vzz_axis": "along c", "isotope": "67Zn", "quadrupole_coupling_size_MHz": 5.29, "highest_NQR_line_MHz": 1.59}, "Sn1": {"Vzz_1e21_V_per_m2": -6.78, "asymmetry": 0.0}, "Sn2": {"Vzz_1e21_V_per_m2": 3.83, "asymmetry": 0.12}}}, "structure": {"cell": {"a": 4.631, "c": 11.433}, "sites": [["Sr", "2g", 0, 0.5, 0.2479], ["Ag", "1a", 0, 0, 0], ["Ag", "1b", 0.5, 0.5, 0], ["Ag", "2g", 0, 0.5, 0.6266], ["Zn", "1c", 0.5, 0.5, 0.5], ["Sn", "1d", 0, 0, 0.5], ["Sn", "2g", 0, 0.5, 0.8639]], "relaxed_in": "r²SCAN", "starting_structure": "a calculated one from the Alexandria database"}, "ground_state": {"method": "r²SCAN", "program": "dft", "energy_above_hull_meV_per_atom": 49, "magnetic_order": "none"}, "notes_on_the_results": {"notes": ["At Sr, Ag1, Ag2, Ag3, Sn1 and Sn2, a coarser mesh of k-points may change the gradient by up to a quarter, or by 0.04 × 10²¹ V/m² where it is small."]}, "run_times": {"this_property": ["r²SCAN single point with electric field gradients, 2 runs (10 atoms): 13 s (768 k-points) and 29 s (1,620 k-points) on 16 vCPUs (AMD EPYC)."]}}